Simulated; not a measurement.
{"formula": "FeWN2", "space_group": "P6_3/mmc", "property": "magnetocrystalline anisotropy and orbital moments", "method": {"name": "r²SCAN with spin–orbit coupling, by second variation with a local stand-in for r²SCAN's exchange–correlation kernel in the spins' response", "program": "dft", "known_error": "On 20 ferromagnetic metals in our tests, given their measured structures and orders, it had the measured easy direction for 15 and the anisotropy constant within a factor of two for 10, but another order can reverse its sign."}, "notes": ["Orbital moments are means over a site's atoms, within atomic spheres, in second variation, and positive where parallel to the atom's spin.", "With so heavy an element, second variation can be a third off a self-consistent result.", "The finest k-mesh has 18,252 points, with 55 empty bands and a smearing of 0.1 eV.", "The anisotropy is for 0 K, and includes the dipolar energy. We haven't tested the orbital moments against measurements.", "The remaining notes are on the crystal's structure and ground state.", "r²SCAN can give a metal moments that are too large, or that the real one lacks, and can choose the wrong order."], "values": {"anisotropy_constant_MJ_per_m3": 2.49, "anisotropy_energy_meV_per_magnetic_atom": 0.61, "easy_axis": "c", "direction_is_clear_of_the_k_point_error": true, "orbital_moments_μB": {"spins along c": {"Fe": 0.087}, "spins along a": {"Fe": 0.054}}}, "structure": {"cell": {"a": 2.87, "c": 11.011}, "sites": [["Fe", "2a", 0, 0, 0], ["W", "2b", 0, 0, 0.25], ["N", "4f", "1/3", "2/3", 0.1316]], "relaxed_in": "r²SCAN", "starting_structure": "a calculated one from the Materials Project"}, "ground_state": {"method": "r²SCAN", "program": "dft", "energy_above_hull_meV_per_atom": 0, "magnetic_order": "antiferromagnetic"}, "notes_on_the_results": {"notes": ["In the calculated order, spins are parallel out to 4.97 Å, and opposed in all of the Fe–Fe pairs at 5.51 Å and in none at 5.74 Å. The real crystal's pattern can be another.", "Spin–orbit coupling is added to the collinear state by second variation. In r²SCAN the spin moments within atomic spheres are Fe ±3.36, N ±0.15 μB.", "The easy axis is c. Spins at right angles to it, along a, cost 0.61 meV per magnetic atom more, so K = 2.49 MJ/m³, to within about 0.45 from the k-points and their smearing.", "In meV per magnetic atom, the energy along a less that along c is made of +0.87 from spin–orbit coupling in second variation and −0.26 from the dipolar fields of every atom's moment (without a sample's shape). Half the change in each element's spin–orbit energy is Fe +0.43, W +0.47, N −0.01. That splits what two elements cause together equally between them, and would add up to the first part if second order were exact."]}, "run_times": {"this_property": ["r²SCAN single point with force-theorem magnetic anisotropy (8 atoms, 676 k-points, spin-polarised): 37 s on 4 vCPUs (AMD EPYC).", "r²SCAN single point with force-theorem magnetic anisotropy, 2 runs (8 atoms, 676 k-points, spin-polarised): 47 s (5,408-point k-mesh for the non-self-consistent bands) and 1.8 min (18,252-point k-mesh for the non-self-consistent bands) on 16 vCPUs (AMD EPYC).", "pymatgen, Ewald sums of magnetic dipoles: 1 s on 4 vCPUs (AMD EPYC).", "Together these used 43 vCPU-minutes."]}}